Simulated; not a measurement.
{"formula": "BaMnF5", "space_group": "P2_12_12_1", "property": "piezoelectric response", "method": {"name": "r²SCAN+U (U = 1.7 eV on Mn), from the Berry phases and stresses of strained cells, the Born charges and the vibrations at Γ, at 0 K, with those charges from Berry phases, and with the electronic permittivity in HSE06, in its magnetic order", "program": "dft", "known_error": "In our tests of r²SCAN on three crystals like wurtzite, d₃₃ was 2 to 20% from the measured one, and a soft crystal's coefficients, or those whose electrons' and atoms' parts largely cancel, can be much further off; none of those tests was on a magnet."}, "notes": ["Perturbation theory here doesn't take r²SCAN with spin, so the electronic permittivity, on which k² and g rest in part, is HSE06's. In our tests HSE06's electronic permittivity was 5% below the measured one in MnO, and 7 to 25% below PBEsol+U's in four oxides.", "The coefficients are the independent ones of one domain, in Voigt's notation, with x along a and y in the plane of a and b. e is for a held strain, and d for a free crystal.", "The remaining notes are on the crystal's structure and ground state.", "In our tests on five chlorides and bromides, the gap in r²SCAN with a U was up to 1.5 eV too narrow. We have tested no fluoride, whose gap may be several eV too narrow.", "r²SCAN+U can choose the wrong magnetic order, or give one to a crystal that really has none."], "caution": "The crystal's structure or ground state is in some doubt; see the notes after the results.", "values": {"largest_longitudinal_e_C_per_m2": 0.06, "largest_longitudinal_d_pC_per_N": 1.1, "largest_shear_d_pC_per_N": 4.7, "size_of_hydrostatic_d_pC_per_N": 0.0, "largest_longitudinal_g_mV_m_per_N": 14.1, "largest_thickness_coupling_k2_percent": 0.1, "largest_shear_thickness_coupling_k2_percent": 0.3, "largest_clamped_film_e31f_C_per_m2": 0.12, "largest_harvesting_figure_GPa": 0.2, "e_C_per_m2": {"e14": 0.12, "e25": 0.01, "e36": 0.02}, "d_pC_per_N": {"d14": 4.7, "d25": 0.5, "d36": 0.5}, "elastic_constants_GPa": {"C11": 49.6, "C12": 38.4, "C13": 28.5, "C22": 71.5, "C23": 40.7, "C33": 116, "C44": 26.4, "C55": 15.9, "C66": 35.6}}, "structure": {"cell": {"a": 4.836, "b": 5.82, "c": 14.148}, "sites": [["Ba", "4a", 0.2362, 0.1301, 0.1617], ["Mn", "4a", 0.1568, 0.114, 0.4159], ["F", "4a", -0.0012, 0.8857, 0.4874], ["F", "4a", 0.0533, 0.8755, 0.003], ["F", "4a", 0.1463, 0.615, 0.1651], ["F", "4a", 0.1942, 0.1293, 0.8226], ["F", "4a", 0.2047, 0.6465, 0.8416]], "relaxed_in": "r²SCAN+U (U = 1.7 eV on Mn)", "starting_structure": "a measured one from the Crystallography Open Database"}, "ground_state": {"method": "r²SCAN+U", "program": "dft", "energy_above_hull_meV_per_atom": 0, "magnetic_order": "ferromagnetic", "kind_of_order_is_decided_in_this_method": false}, "notes_on_the_results": {"notes": ["The longitudinal e is largest in size along (x, y, z) = (0.58, 0.58, 0.58), at +0.06 C/m². Of that, −0.04 comes from the electrons with the atoms held, and +0.10 from the atoms' shifts, to which the vibration at 359 cm⁻¹ (80% F and 20% Mn, by kinetic energy) gives +0.06.", "A plate's most nearly longitudinal thickness vibration has a coupling k² of up to 0.1%, with the plate's normal along (x, y, z) = (0.67, 0.49, 0.56). Along it, the static permittivity with the cell held is 8.8, and the stiffness against stretching is 79 GPa. A shear thickness vibration's k² is up to 0.3%, with the normal along (x, y, z) = (0.75, 0.66, 0.00). Its motion is along (x, y, z) = (0.00, 0.00, 1.00), with an e of 0.07 C/m² in size and a stiffness at zero field of 20.4 GPa. The static permittivity along that normal is 8.9.", "In a film that its substrate holds in the plane, the transverse coefficient e₃₁,f, which is the charge on its faces for a stretch in the plane, is up to 0.12 C/m² in size, with the film's normal along a. With that normal, e₃₁,f is −0.12 C/m² for a stretch along (x, y, z) = (0.00, 0.71, −0.71), against +0.12 for one across that. Of the −0.12, +0.04 comes from the electrons with the atoms held, and −0.16 from the atoms' shifts, to which the vibration at 378 cm⁻¹ (79% F and 20% Mn, by kinetic energy) gives −0.10. The harvesting figure e₃₁,f²/ε is up to 0.2 GPa, with the normal along a, where the film's relative permittivity is 8.8.", "In size, the largest longitudinal d is 1.1 pC/N, along (x, y, z) = (0.58, 0.58, 0.58). The largest voltage coefficient g of a plate with electrodes on its faces, which is d over the free crystal's permittivity, both along its normal, is 14.1 mV m/N, along (x, y, z) = (0.58, 0.58, 0.58). The largest shear coefficient of any cut is 4.7 pC/N in size, with the field along a, and the shear in the plane normal to the field. The crystal isn't polar, so an equal pressure on all sides gives no polarisation.", "For comparison, the crystal was relaxed again and calculated wholly in PBEsol, with a U of 3.9 eV on Mn. Its volume there is 0.6% larger. That gives a largest longitudinal e of 0.05 C/m² and d of 1.1 pC/N. That relaxation, and any run in PBEsol with phonons or Berry phases, count in this record's times, but not in its values.", "The remaining notes are on the crystal's structure and ground state.", "The magnetic order is undecided, since the lowest states are too close to rank with confidence.", "The gap depends on the order: in r²SCAN+U and on the same k-points, another state, with opposed spins and no net moment, has a gap that is 0.11 eV wider."]}, "run_times": {"this_property": ["r²SCAN+U finite-difference Γ-point phonons with their ground state (28 atoms, 40 k-points, spin-polarised): 30 min on 16 vCPUs (AMD EPYC).", "r²SCAN+U single point with Berry-phase polarisation, 50 runs (28 atoms, spin-polarised): from 2.3 min (60 k-points) to 4.8 min (126 k-points) on 16 vCPUs (AMD EPYC), summing to 2.6 h.", "HSE06 single point (28 atoms, 12 k-points, spin-polarised): 4.3 min on 16 vCPUs (AMD EPYC).", "HSE06 DFPT permittivity and Born charges with their ground state (28 atoms, 12 k-points, spin-polarised): 18 min on 32 vCPUs (AMD EPYC).", "PBEsol+U single point, 2 runs (28 atoms, 24 k-points, spin-polarised): 37 s each on 4 vCPUs (AMD EPYC).", "PBEsol+U single point (28 atoms, 100 k-points, spin-polarised): 36 s on 16 vCPUs (AMD EPYC).", "PBEsol+U search for the lowest filling of the orbitals (28 atoms, 9 k-points, spin-polarised, light settings): 25 s on 4 vCPUs (AMD EPYC).", "PBEsol+U relaxation (28 atoms, 24 k-points, spin-polarised, 7 steps): 34 s on 16 vCPUs (AMD EPYC).", "PBEsol+U single point with band energies, 2 runs (28 atoms, 100 k-points, spin-polarised): 43 s (bands at 11 k-points) and 63 s (bands at 49 k-points) on 16 vCPUs (AMD EPYC).", "PBEsol+U DFPT Γ-point phonons, permittivity and Born charges with their ground state (28 atoms, 40 k-points, 160-point k-mesh for the field's response in a reduced basis, spin-polarised): 38 min on 16 vCPUs (AMD EPYC).", "PBEsol+U single point with Berry-phase polarisation, 7 runs (28 atoms, 126 k-points, spin-polarised): 3.3 to 5.9 min each on 16 vCPUs, summing to 31 min.", "Together these used 80 vCPU-hours."]}}